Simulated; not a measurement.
{"property": "migration barrier of a dopant or an impurity", "host": "AlN", "host_structure": "wurtzite", "guest": "S", "defect": "interstitial S", "charge": 0, "unpaired_electrons": 0, "choice_of_charge": "A rough first look in r²SCAN tried the charges +2, 0 and −2. This one was taken as the lowest of those over part of the gap. It needn't be the stable one at a given Fermi level.", "definition": "The highest point of the lowest path that was found on which the guest can travel without end in at least one direction, counted from the defect's lowest form (a form is a relaxed local minimum), at a fixed charge and spin. As for diffusion in equilibrium, the path needn't pass through that form, though a guest that starts there has to get out of it first. The guest may take a host atom's site while that atom stays beside it (within 3.3 Å for the lowest form, unless the path has a lower one, and about 4.7 Å on the way, or 0.3 Å more in the larger cell). It leaves out the energy to form the defect, and any trapping at others.", "method": "Plane-wave PAW DFT in our DFT code, on the host's r²SCAN lattice, with the supercell fixed and all atoms free. Forms were relaxed from many starts and joined by climbing-image elastic bands, in r²SCAN at 420 eV, in 96 sites with one mean-value k-point. The search then went on from its low forms and hops in 300 sites with the Γ point. In all it took 93 relaxations and 81 bands in r²SCAN. r²SCAN's barrier is from single points on the deciding structures, at 520 eV with one mean-value k-point. HSE06's adds to each of those the change from r²SCAN to HSE06 in the 96-site cell, where both relaxed the forms and the bands. HSE06 had no search of its own. The barrier has no spin polarisation. Single points at 420 eV, with the searches' k-points, then tested the lowest form and the highest saddle against r²SCAN's triplet and, if that lay under 2.5 eV above, against a start with opposite spins. Warnings about magnetism can come from those. There is no zero-point, thermal, spin–orbit or added dispersion term.", "known_errors": "Against measured barriers of interstitials, r²SCAN missed 13 in covalent semiconductors, mostly silicon, by 0.11 eV on average (at worst 0.75 too low); 5 of H, Li and He in TiO₂, SnO₂ and In₂O₃ by 0.42 eV on average (at worst 1.15 too low); and 10 loosely measured ones, most in nitrides, by 0.43 eV on average (at worst 1.15 too low). HSE06 did about as well. None was of a halogen or in HfO₂, ZrO₂ or Al₂O₃, and a measured barrier can include trapping or be along a harder direction. The search can miss a lower form or path. A second one, with other random starts and twice the effort, moved 3 of 97 barriers by over 0.1 eV. VASP, on the same structures, came within 0.02 eV of 18 r²SCAN barriers of closed-shell defects in hosts with a gap, on average, and 0.11 at worst.", "migration_barrier_eV": {"r2SCAN": 1.33, "HSE06": 1.36}, "r2SCAN_barrier_is_for_travel": "in all three dimensions", "directions": {"about": "These are r²SCAN's as relaxed, and those by extent count from form A. Directions and planes are in the conventional cell, and stand for their equivalents, which together may span more dimensions than one path does. All but the lowest had a lighter search, and so are upper bounds.", "r2SCAN_barriers_by_extent_of_travel_eV": {"in all three dimensions": 1.32}}, "path": {"about": "Structures and energies here are r²SCAN's as relaxed, before the final single points, and energies count from form A. A letter stands for all of a form's copies by symmetry, and a hop may be taken either way. Up to five of the lowest forms are listed, with those on the path. Other atoms than those named may lie well off their sites.", "forms": {"A": {"r2SCAN_energy_eV": 0.0, "is": "S 0.7 Å from a site of N, with a displaced N atom 1.7 Å from it. Nearest to the guest are 1 N at 1.67 Å."}, "B": {"r2SCAN_energy_eV": 0.24, "is": "S on a site of N, with a displaced N atom 3.2 Å from it. Nearest to the guest are 4 Al at 2.21 to 2.26 Å."}, "C": {"r2SCAN_energy_eV": 0.42, "is": "S on a site of N, with a displaced N atom 3.1 Å from it. Nearest to the guest are 4 Al at 2.20 to 2.26 Å."}, "D": {"r2SCAN_energy_eV": 0.49, "is": "S on a site of N, with a displaced N atom 2.8 Å from it. Nearest to the guest are 4 Al at 2.18 to 2.24 Å."}, "E": {"r2SCAN_energy_eV": 0.63, "is": "S between the sites. Nearest to the guest are 1 N at 1.70 Å and 1 Al at 2.06 Å."}, "F": {"r2SCAN_energy_eV": 0.72, "is": "S 1.0 Å from a site of N. Nearest to the guest are 1 N at 1.68 Å and 1 Al at 2.04 Å."}}, "hops": [{"hop": 1, "between": ["A", "F"], "largest_moves": "S by 1.4 Å and Al by 1.1 Å", "r2SCAN_energies_along_it_eV": [0.0, 0.22, 0.94, 1.32, 1.01, 0.72], "is_the_highest": true}, {"hop": 2, "between": ["E", "F"], "largest_moves": "S by 1.1 Å", "r2SCAN_energies_along_it_eV": [0.63, 0.86, 0.84, 0.83, 1.01, 0.72]}, {"hop": 3, "between": ["A", "E"], "largest_moves": "N by 1.1 Å and S by 0.9 Å", "r2SCAN_energies_along_it_eV": [0.0, 0.51, 0.8, 0.72, 0.63]}], "a_sequence_of_hops_that_repeats": [1, 2, 3], "at_the_highest_saddle": "Nearest to the guest are 1 N at 1.75 Å and 1 Al at 2.04 Å."}, "r2SCAN_as_relaxed_by_sites_in_the_supercell_eV": {"96": 1.39, "300": 1.32, "96, for the larger cell's form and saddle": 1.39}, "structures": {"about": "The cells are the host's r²SCAN ones. The atoms are those within 4.5 Å of the guest, in Å from it, as r²SCAN relaxed them. The saddle needn't lie beside the lowest form.", "space_group": "P6_3mc (186)", "conventional_cell_ang": [[3.107, 0.0, 0.0], [-1.553, 2.69, 0.0], [0.0, 0.0, 4.978]], "supercell_ang": [[0.0, 0.0, 14.935], [15.533, 0.0, 0.0], [-7.767, 13.452, 0.0]], "lowest_form": ["S 0.00 0.00 0.00", "N 0.87 -0.50 1.34", "Al -1.54 0.89 1.18", "Al 0.43 -0.25 -2.09", "N -1.23 0.71 -2.12", "Al 0.46 -2.26 1.28", "Al 2.19 0.73 1.28", "N -2.88 -0.21 0.51", "N -1.26 2.59 0.51", "N 0.43 -2.11 -2.13", "N 2.04 0.68 -2.13", "Al -2.72 -0.22 -1.40", "Al -1.17 2.47 -1.40", "N -1.14 -2.92 0.53", "N 1.96 2.44 0.53", "N -1.21 0.70 3.00", "Al -1.12 -2.89 -1.38", "Al 1.94 2.42 -1.38", "Al 0.44 -0.26 3.37", "Al -2.71 -2.00 1.11", "Al 0.38 3.35 1.11", "N 1.98 -2.99 0.49", "N 3.58 -0.22 0.49", "Al 1.96 -2.94 -1.41", "Al 3.52 -0.23 -1.41", "N 0.39 -2.18 3.16", "N 2.09 0.75 3.16", "N -2.69 -2.01 -1.98", "N 0.40 3.34 -1.98", "Al 3.49 -2.01 1.10", "Al -1.24 0.71 -3.99", "N 0.40 -0.23 -4.39"], "highest_saddle": ["S 0.00 0.00 0.00", "N -1.09 -0.63 -1.22", "Al 1.59 0.92 -0.88", "N 1.06 0.61 1.85", "Al -0.61 -0.35 2.14", "Al -0.67 -2.26 -0.36", "Al -2.29 0.55 -0.36", "N -2.24 0.55 1.57", "N -0.64 -2.21 1.57", "N 1.08 2.61 -1.11", "N 2.80 -0.37 -1.11", "Al -0.66 -0.38 -2.99", "Al 2.51 -2.11 -0.39", "Al -0.57 3.23 -0.39", "N -2.13 2.33 -0.99", "N 0.95 -3.01 -0.99", "Al 2.56 -0.34 2.17", "Al 0.99 2.39 2.17", "N 0.99 0.57 -3.35", "N -0.58 3.23 1.51", "N 2.51 -2.12 1.51", "Al -2.15 2.34 2.12", "Al 0.95 -3.03 2.12", "N -3.81 -0.35 -0.98", "N -2.21 -3.12 -0.98", "Al 0.98 2.47 -2.99", "Al 2.62 -0.39 -2.99", "N -0.61 -0.35 4.04", "N -2.18 0.58 -3.53", "N -0.59 -2.17 -3.53", "Al 2.60 3.39 -0.37", "Al 4.24 0.56 -0.37", "Al 0.96 -3.03 -2.89", "Al -2.15 2.34 -2.89", "Al -3.72 -2.15 -0.38", "Al -3.74 -0.36 2.14", "Al -2.18 -3.06 2.14", "N 2.54 3.28 1.52", "N 4.11 0.56 1.52"]}, "warnings_in_any_run_including_those_set_aside": {"cutoff_below_recommended": "The cutoff of 420 eV is below the recommended 500 eV.", "neb_end_point": "The first end point is at least 0.176 eV higher than another geometry on the same side of the energy maximum, so the barrier from this end point is underestimated.", "lost_moment": "An atom or the cell lost its initial magnetic moment."}, "run_times": ["a first look at one charge, with several r²SCAN relaxations side by side, in our DFT code (97 atoms): 167 s on 16 vCPUs (AMD EPYC).", "a stretch of the search, which is many r²SCAN relaxations and elastic bands, in our DFT code, 3 runs (97 to 301 atoms): 1,294 to 2,591 s each on 16 vCPUs (AMD EPYC).", "r²SCAN single point, in our DFT code, 2 runs (97 atoms): 12 to 14 s each on 16 vCPUs (AMD EPYC).", "r²SCAN single point, at the higher cutoff and on the finer mesh, in our DFT code, 2 runs (301 atoms): 43 to 44 s each on 16 vCPUs (AMD EPYC).", "relaxations in r²SCAN and then in HSE06, in our DFT code (97 atoms): 64 s on 16 vCPUs (AMD EPYC).", "elastic bands in r²SCAN and then in HSE06, with their ends' relaxations, in our DFT code (97 atoms): 265 s on 16 vCPUs (AMD EPYC).", "HSE06 single point, in our DFT code (97 atoms): 34 s on 16 vCPUs (AMD EPYC).", "r²SCAN single points that test a closed shell against spin-polarised states, in our DFT code, 3 runs (97 to 301 atoms): 37 to 132 s each on 16 vCPUs (AMD EPYC)."]}